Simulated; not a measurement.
{"formula": "YScRh4Ga2", "space_group": "P4/mmm", "property": "orbital make-up of the electronic states", "method": {"name": "r²SCAN, with Löwdin's projections of the states", "program": "our DFT code", "known_error": "In our tests on 61 crystals, our DFT code and VASP agreed within 0.05 eV on a centre and 1 point on a share nine times in ten, but another choice of orbitals often changes a share by 10 to 60% of itself, and typically moves a centre by 0.1 eV, or by 0.3 for an early metal's d and 0.7 for a metal's p."}, "notes": ["Our DFT code projects the states on free atoms' orbitals, made orthogonal by Löwdin's method, and our own script averages over energy, so counts and shares are approximate.", "A shell's centre is the mean energy of the middle 80% of its filled states, over all its element's atoms, and its marks are the means around their 10% and 90% points. Its count includes its share of the bonds, so a formally empty shell has one too.", "Energies are from the Fermi level, and states are counted down to −12 eV, or −17 for Y 4d, Sc 3d, Ga 4s and Ga 4p. A shell may have gaps between its marks, so its centre is a mean and needn't be a level. Weight in a distant band can pull a mark far out, and the centre too.", "Densities of states are of both spins, and are converged to about 5%, except beside narrow peaks and in dips. Those at the Fermi level are averaged over about 0.1 eV, so beside a steep edge they take in its tail.", "The rest of the states lies in shells that aren't named, such as most elements' outer s, or in no orbital, as between the atoms. Most metals' empty p shells aren't projected on, so their neighbours' counts and shares take in part of that weight.", "The d shells of Y and Sc are wide enough to take in part of the neighbours' states, so their weight in the filled states and at the Fermi level can be too high."], "structure": {"cell": {"a": 4.441, "c": 6.338}, "sites": [["Y", "1a", 0, 0, 0], ["Sc", "1d", 0.5, 0.5, 0.5], ["Rh", "4i", 0, 0.5, 0.2616], ["Ga", "1b", 0, 0, 0.5], ["Ga", "1c", 0.5, 0.5, 0]], "relaxed_in": "r²SCAN", "starting_structure": "a calculated one from the Open Quantum Materials Database"}, "values": {"filled_shells": {"Y 4d": {"electrons_per_atom": 2.2, "centre_eV": -3.31, "lower_mark_eV": -6.6, "upper_mark_eV": -1.0}, "Sc 3d": {"electrons_per_atom": 1.8, "centre_eV": -2.94, "lower_mark_eV": -5.6, "upper_mark_eV": -0.8}, "Rh 4d": {"electrons_per_atom": 8.4, "centre_eV": -2.85, "lower_mark_eV": -4.4, "upper_mark_eV": -1.6}, "Ga 4s": {"electrons_per_atom": 1.2, "centre_eV": -7.23, "lower_mark_eV": -8.4, "upper_mark_eV": -1.9}, "Ga 4p": {"electrons_per_atom": 2.2, "centre_eV": -3.6, "lower_mark_eV": -5.1, "upper_mark_eV": -1.0}}, "states_at_the_fermi_level_per_eV_per_atom": 0.15, "mean_states_per_eV_per_atom_in_ranges_from_the_fermi_level": {"−1.5 to 0 eV": 0.39, "−0.3 to 0 eV": 0.096, "0 to 0.3 eV": 0.26, "0 to 1.5 eV": 0.52}, "shares_at_the_fermi_level_percent": {"Rh 4d": 39, "Ga 4p": 27, "Y 4d": 13, "Sc 3d": 12, "Ga 4s": 1, "the rest": 8}, "states_at_the_fermi_level_per_eV_per_atom_of_its_element": {"Y 4d": 0.16, "Sc 3d": 0.15, "Rh 4d": 0.12, "Ga 4s": 0.003, "Ga 4p": 0.16}}, "ground_state": {"method": "r²SCAN", "program": "our DFT code", "energy_above_hull_meV_per_atom": 37, "magnetic_order": "none"}, "notes_on_the_results": {"notes": ["Within 1.5 eV of the Fermi level the density of states, per eV and atom and averaged over about 0.1 eV, is highest (0.95) at +0.50 eV. It stays above half of that from +0.33 to +1.03 eV. Within 1.5 eV of the Fermi level it is lowest (0.092) at −0.20 eV."]}, "run_times": {"this_property": ["Our DFT code, r²SCAN single point with density of states (8 atoms, 384 k-points, 2,475-point k-mesh for the density of states): 15 s on 16 vCPUs (AMD EPYC)."]}}